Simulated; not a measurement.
{"formula": "Li2C2O4", "space_group": "P2_1/c", "property": "lattice thermal conductivity", "of": {"temperature_K": 600}, "method": {"name": "the phonons' Boltzmann equation with three-phonon, four-phonon and isotope scattering, and wave-like tunnelling between branches, on forces from r²SCAN", "program": "The DFT code, phono3py 4.13 and FourPhonon 1.3, with our own scripts for the force constants", "known_error": "In our tests near 300 K, some in PBEsol, crystals that were too anharmonic for this method or had imaginary modes came out at 0.3 to 4 times the measured value."}, "notes": ["The crystal is taken as perfectly ordered, and any mixing of its elements on one kind of site, as in a solid solution, would usually lower the conductivity, and greatly if their masses differ widely.", "An element's sites are numbered in the order in which the structure lists them.", "Wavevectors q are in the reciprocal axes of the conventional cell.", "The remaining notes are on the crystal's structure and ground state.", "The gap in r²SCAN is typically 20 to 30% too narrow, by our tests."], "caution": "Some of these results are doubtful; see the notes after them.", "values": {"conductivity_W_per_m_K": null}, "structure": {"cell": {"a": 3.327, "b": 5.145, "c": 9.304, "beta": 104.84}, "sites": [["Li", "4e", 0.1396, 0.0226, 0.2097], ["C", "4e", 0.4037, 0.1343, 0.5096], ["O", "4e", 0.1514, 0.2252, 0.3976], ["O", "4e", 0.5126, 0.2354, 0.6368]], "relaxed_in": "r²SCAN", "starting_structure": "a calculated one from the Materials Project"}, "ground_state": {"method": "r²SCAN", "program": "dft", "energy_above_hull_meV_per_atom": 59, "magnetic_order": "none"}, "notes_on_the_results": {"notes": ["The conductivity isn't settled, since at 600 K the calculated widths of its phonons are on average 23.6% of their frequencies, counting none as over 100%, and we trust this perturbation theory only up to 8%. Without four-phonon scattering, whose calculated rates are unsure once they are so high, the mean width would be 9.2%. The fitted force constants give no imaginary phonon.", "The solution itself came to 1.20 W/(m K), as a mean over directions. That and the figures below may be far off, and count as no values. In our tests, crystals that were too anharmonic mostly came out at 0.4 to 0.9 times their measured conductivities, but CuI at 4 times. The force constants were fitted to the forces in 86 randomly displaced supercells, with Born charges found by perturbation theory with r²SCAN.", "By direction, the solution came to 0.77 W/(m K) along a, 1.31 along b and 1.34 along c, and its principal values are 0.70, 1.31 and 1.57. The lowest lies 17° from a.", "The heat capacity is 3.52 MJ/(m³ K). In displacements as large as classical thermal motion's, the cubic forces are 19% of the harmonic ones. The strongest bonds set that figure, which says little of a loosely held atom. Over all the modes, most of which carry little heat, the phonons' widths are on average 23.6% of their frequencies, and would be 9.2% without four-phonon scattering. Four-phonon collisions make 53% of the scattering of those that carry the heat.", "Half of the heat is carried by phonons below 101 cm⁻¹, and nine tenths below 467, in a spectrum that reaches 1773 and whose widest gap runs from 912 to 1342. Half is carried by free paths of over 0.51 nm, in modes that hold 2.5% of the heat capacity. Half is carried by phonons that are faster than 3.0 km/s, and half by those that live longer than 0.18 ps. These medians follow whichever modes still carry the heat, so more scattering can raise them. Those figures are of the mean over directions. In the worst one, half of the heat is carried by modes that hold 3.5% of the heat capacity, and the carriers' velocities have a median component that way of 1.7 km/s, and their lifetimes a median of 0.13 ps. In the best, those are 0.78%, 2.7 km/s and 0.21 ps.", "By frequency, in steps of 100 cm⁻¹ from zero, the shares of the heat are 49, 21, 7, 6, 9, 2, 0 and 2%, with 4% above 800. By branch, counted from the lowest at each wavevector, the first 6 carry 15, 21, 14, 6, 4 and 2%, and the other 42 together 39%.", "These are the 8 modes with the largest shares of the heat on this mesh of 455 wavevectors, each with its number of equivalent wavevectors, its frequency, speed and lifetime, and their joint share: branch 2 at q = (0, 1/7, 1/5), ×4, 57 cm⁻¹, 4.5 km/s, 1.6 ps, 3.6%; branch 3 at q = (1/13, 0, −1/5), ×2, 37 cm⁻¹, 6.5 km/s, 1.2 ps, 2.8%; branch 1 at q = (0, 1/7, 1/5), ×4, 41 cm⁻¹, 3.4 km/s, 2.2 ps, 2.7%; branch 3 at q = (1/13, 0, 0), ×2, 42 cm⁻¹, 8.1 km/s, 0.63 ps, 2.3%; branch 2 at q = (1/13, 1/7, 0), ×4, 45 cm⁻¹, 5.6 km/s, 0.66 ps, 2.2%; branch 3 at q = (0, 1/7, 0), ×2, 60 cm⁻¹, 5.8 km/s, 0.88 ps, 2.1%; branch 2 at q = (1/13, 1/7, −1/5), ×4, 42 cm⁻¹, 5.0 km/s, 0.59 ps, 1.5%; branch 2 at q = (1/13, 0, −1/5), ×2, 34 cm⁻¹, 3.7 km/s, 1.7 ps, 1.3%. The modes nearest Γ also stand for the longer waves that the mesh misses, so their shares, and those of the lowest frequencies, depend on the mesh. The four-phonon rates are sampled at random, so the lifetime and share of a mode that is scattered mostly that way can be far off.", "It would be 56% higher without four-phonon scattering, the same with one isotope of each element, and the same by relaxation times, which treat every collision as resisting the flow. Tunnelling between modes gives 69% of it, or 0.83 W/(m K), which is left out of the shares of the heat above. Our own correction for the longest sound waves, which phono3py's mesh samples poorly, gives 3% of the conductivity. In grains of 100 nm, whose walls scatter every phonon, it is 1.19 W/(m K), or 99% as much. That includes 0.83 W/(m K) of tunnelling, which was calculated again with the walls' scattering added to the modes' widths. Of the heat in those grains, tunnelling aside, half is carried below 103 cm⁻¹ and nine tenths below 470, and the lowest three branches carry 49%. With tunnelling, the conductivity within such a grain is 0.77 W/(m K) along a, 1.30 along b and 1.33 along c. Tunnelling isn't calculated again for the mean values without four-phonon scattering and with one isotope of each element, but is held at 0.83 W/(m K).", "By the fitted force constants, the lowest optical mode at Γ is 67 cm⁻¹, moving the atoms mostly along b, with 60% of its kinetic energy on O (32% on O2 and 28% on O1), 22% on C and 17% on Li; and the lowest mode of the waves that double the cell, at q = (0, 0, 1/2), is 42 cm⁻¹, with 57% of its kinetic energy on O (28% on O2 and 28% on O1), 23% on Li and 20% on C. A mode can be low because its atoms are heavy, so these shares needn't show which atom is held most loosely.", "At 600 K its phonons are strongly damped. Heat then also shifts their frequencies, which is left out, and can change the value by a third or more. The widths and the four-phonon share may be too high, and the conductivity too low, since the crystal has stiff bonds, with phonons up to 1773 cm⁻¹, and where such bonds swing, as in a molecular ion, this method can overstate four-phonon scattering.", "A separate calculation of its harmonic spectrum, by frozen waves, found no imaginary mode at its own wavevectors."]}, "run_times": {"this_property": ["Drawing of randomly displaced supercells: 2 s on 4 vCPUs (AMD EPYC).", "r²SCAN single point, 32 runs: from 9 s (48 atoms, 2×2×2 k-mesh) to 15 s (80 atoms, 4 k-points) on 4 vCPUs (AMD EPYC), summing to 6.2 min.", "r²SCAN single point, 58 runs: from 5 s (64 atoms, 2×2×2 k-mesh) to 11 s (80 atoms, 2×2×2 k-mesh) on 16 vCPUs (AMD EPYC), summing to 7.0 min.", "r²SCAN DFPT permittivity and Born charges with their ground state (16 atoms, 60 k-points, further k-points of its own for the field's response): 11 s on 16 vCPUs (AMD EPYC).", "phono3py and FourPhonon, phonon Boltzmann transport with three-phonon scattering and randomly sampled four-phonon processes, after a fit of force constants to given forces (16 atoms, 455 three-phonon q-points): 4.8 min on 16 vCPUs (AMD EPYC).", "Together these used 3.6 vCPU-hours."]}}